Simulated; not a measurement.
{"formula": "La4N2SeS2", "space_group": "C2/m", "property": "Bader charges", "method": {"name": "r²SCAN+rVV10, with Bader's analysis of the density", "program": "our DFT code", "known_error": "In our tests on over 100 crystals, our DFT code's and VASP's mean charges of an element differed by 0.01 e in the median, and by about 0.3 e at most, in perchlorates, where our DFT code's match a calculation with all the electrons."}, "notes": ["Sites are numbered by element in the order of the structure's list, and are given only where an element's atoms differ by 0.05 e or more.", "A Bader charge is not an oxidation state: in a salt it's usually smaller, and in an alloy it also counts how the atoms share the space.", "Our own script averages the atoms' charges, and gives any maximum of the density on a bond between two like atoms of a non-metal or metalloid to those atoms.", "The remaining notes are on the crystal's structure and ground state.", "The gap in r²SCAN+rVV10 is typically 20 to 30% too narrow, by our tests."], "values": {"mean_charges_e": {"La": 1.84, "N": -1.65, "Se": -1.28, "S": -1.39}, "charges_of_unlike_sites_e": {"La1": 1.87, "La2": 1.81}, "mean_basin_volumes_Å3": {"La": 22.5, "N": 16.0, "Se": 32.5, "S": 34.6}}, "structure": {"cell": {"a": 16.32, "b": 3.981, "c": 7.973, "beta": 120.31}, "sites": [["La", "4i", 0.2273, 0, 0.2868], ["La", "4i", 0.4779, 0, 0.6978], ["N", "4i", 0.3281, 0, 0.6271], ["Se", "2a", 0, 0, 0], ["S", "4i", 0.1182, 0, 0.6852]], "relaxed_in": "r²SCAN+rVV10", "starting_structure": "a calculated one from the Alexandria database"}, "ground_state": {"method": "r²SCAN+rVV10", "program": "our DFT code", "energy_above_hull_meV_per_atom": 95, "magnetic_order": "none"}, "run_times": {"this_property": ["Our DFT code, r²SCAN+rVV10 single point with Bader charges (9 atoms, 200 k-points): 10 s on 16 vCPUs (AMD EPYC)."]}}